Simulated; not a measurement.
{"film": "amorphous In–Ga oxide (In:Ga = 3:1)", "defect": "two H in an oxygen vacancy", "method": "Plane-wave PAW DFT in VASP 6.6.1, with the potentials In_d, Ga_d_GW, Zn, O and H, at 450 eV, in a periodic amorphous cell of about 72 metal atoms, made self-consistent at the one k-point (¼, ¼, ¼). Each run begins with a rough one in PBEsol, which in a charged cell gives a BRMIX warning, as it starts from neutral atoms. Every run is a single point at a structure that r²SCAN relaxed in our DFT code, in a cell that a learned potential had quenched. A defect's structure is a minimum from a search about one site. It needn't be the lowest there, nor its charge the stable one. The cell has one defect for about 100 O, and a uniform background cancels any charge. Its O are matched to the perfect film's by the least movement, which also names any vacant site, and a distance from the defect is from the nearest of that site and its H. r²SCAN and LAK are meta-GGAs, and HSE06 is a screened hybrid. A shift is a core electron's binding energy, as XPS sees it, less its element's mean in the perfect cell. An initial-state shift has no hole, and is that of the depth of r²SCAN's 1s level, for the metals too. A shift with the hole comes from the cost in total energy of taking an electron from one atom's O 1s, In 3d, Ga 2p or Zn 2p shell and out of the cell, while the valence electrons relax, without spin, and the atoms and the other core electrons are held. That cost less the 1s level's depth is set against its mean over eight O, or two atoms of that metal, drawn at random from the perfect cell, and the difference is added to the initial-state shift. A defect's cell is aligned with the perfect one on the levels of the half of the atoms that lie furthest from the defect. The atoms described are any hydroxyl's O, the nearest metal to any H on metal and, where electrons are trapped, the nearby metal or pair of metals whose spheres gain most s electrons in r²SCAN. Beside an H, those must also match the metals that hold the electrons in our DFT code. If that leaves no O or no metal, the most changed one is added, which is that within 4 Å whose 1s level the defect moves most, up or down. In, Ga and Zn count as bonded to O within 2.65, 2.35 and 2.5 Å, and to H within 2.45, 2.2 and 2.25, and H to O within 1.3.", "film's_making": "The film is modelled by 8 cubic, periodic and stoichiometric cells of 180 atoms, with no surface and no hydrogen of their own. A learned potential cooled each from a melt, at 10 K/ps from 1,900 to 700 K, at no pressure. r²SCAN relaxed the cells to zero pressure, though a cube keeps a shear stress of about 1 GPa, and aged them: it put a vacancy (neutral, and +2) or a proton at each O, or a hydride beside each metal atom, relaxed, undid that and relaxed again, and kept any form that was over 0.04 eV lower with no O–O or metal–metal bond. A wider search can still find lower ones. A sputtered or ALD film isn't made so, and its structure may differ.", "known_errors": "An initial-state shift can have the wrong sign beside a defect: in our first 450 or so defects, r²SCAN's hole added 0.4 to 1.0 eV at a hydroxyl, and took 0.3 to 1.0 eV from a metal with trapped electrons, 0.2 ± 0.1 from a hydride's metal and 0.1 ± 0.2 from an O beside a vacancy. Beside a charged defect that was alone, with no free carriers, the shifts would be roughly 0.2 eV higher for each positive charge and lower for each negative one, which can be 100% of them, and that isn't added. The few drawn atoms leave the zero of the shifts with a hole unsure by about 0.04 eV, or 8% of a shift of 0.5 eV. In five defects' cells, a cutoff of 600 eV or four k-points moved r²SCAN's shifts by at most 0.01 eV, or 2% of their mean size. Between gases, such shifts were within about 5% of those of PySCF with all electrons, though each metal had only two or three gases. No larger cell was tried, and no second code has repeated a film.", "lab_check": "Against hydroxyls' measured O 1s shifts in eight crystalline hydroxides and oxyhydroxides, r²SCAN's were 14% (0.16 eV) off on average, mostly too small, which passes our bar of 25%. LAK's and HSE06's were 12% off. In amorphous InGaZnO₄, ZnGa₂O₄ and ZnAl₂O₄, seven separations of O 1s from a metal's line, less the same in that metal's own oxide, were 92% (0.23 eV) off in r²SCAN, which misses that bar, though the sources themselves scatter by 0.1 to 0.3 eV. The shifts of metal–metal bonds in GaSe and InSe had the right sign and were 33% too small, but are too few for a test. No shift at a vacancy or a hydride was checked.", "series": "XPS shifts: pairs of H in oxygen vacancies in amorphous In–Ga oxide (In:Ga = 3:1)", "cell": {"name": "cell 5, site 89", "atoms_with_no_defect": "In54 Ga18 O108", "side_Å": 13.21, "film's_density_g/cm³": 6.51}, "charge": "0", "hydrogen_is": "two H on metals", "metals_about_the_vacant_site_in_the_perfect_film": "In4", "atoms_within_4_Å_of_the_defect_or_described_below,_by_their_numbers_in_this_cell,_xyz_in_Å": "the vacant site: -0.27 0.21 -0.87; H 179: 0.00 0.00 0.00; H 180: -0.16 0.49 -1.99; In 6: 0.76 1.54 0.58; In 10: 0.75 -1.07 -2.35; In 2: -1.40 -0.90 0.96; In 35: -1.89 1.34 -1.85; O 143: -1.07 2.17 -3.70; O 168: -0.90 1.02 2.21; O 148: 0.25 -1.90 1.77; O 139: -0.12 -0.86 -4.27; O 135: -1.04 2.69 -0.30; O 85: 0.15 -2.52 -1.09; O 96: -2.86 0.53 0.15; O 136: 2.48 0.48 1.42; O 99: -2.88 -0.16 -2.88; O 122: 1.64 2.04 -3.73; O 79: 2.63 -0.55 -1.43; O 111: 1.93 2.51 -0.89; In 44: 0.17 1.05 -5.16; O 153: -2.41 -2.32 -0.39; In 23: 3.08 1.43 -2.24; In 29: 0.41 3.68 -3.00; In 18: -2.37 2.25 1.35; In 34: 1.48 -3.26 0.34; In 49: 1.99 -1.11 2.95; In 20: -2.25 -1.38 -4.55; Ga 70: 3.84 -0.42 0.31; O 126: 1.31 3.16 1.83", "atoms": [{"line": "O 1s of atom 168", "is": "the most changed O within 4 Å", "neighbours_(and_how_many_O_each_metal_has)": "In at 2.10 Å (5 O), In at 2.18 Å (5 O), In at 2.35 Å (5 O), In at 2.38 Å (5 O)", "from_the_defect_Å": 2.6, "in_the_perfect_film": "In at 2.14 Å (5 O), In at 2.17 Å (4 O), In at 2.26 Å (6 O), In at 2.35 Å (6 O)", "moved_from_there_Å": 0.25, "initial-state_shift_in_r²SCAN_eV": 0.13, "of_which_the_change_from_the_perfect_film_eV": -0.3, "shift_with_the_hole_eV": {"r²SCAN": -0.1, "LAK": -0.08, "HSE06": -0.11}}, {"line": "In 3d of atom 6", "is": "the nearest metal to an H on metal", "neighbours": "O at 2.11, 2.13, 2.20, 2.30 and 2.38 Å; H at 1.81 Å; nearest metal In at 3.22 Å", "from_the_defect_Å": 1.81, "in_the_perfect_film": "O at 2.11, 2.16, 2.16, 2.19, 2.26 and 2.29 Å; nearest metal In at 3.27 Å", "moved_from_there_Å": 0.13, "initial-state_shift_in_r²SCAN_eV": 0.23, "of_which_the_change_from_the_perfect_film_eV": 0.14, "shift_with_the_hole_eV": {"r²SCAN": 0.08, "LAK": 0.08, "HSE06": 0.07}}, {"line": "In 3d of atom 10", "is": "the nearest metal to an H on metal", "neighbours": "O at 2.01, 2.12, 2.16 and 2.23 Å; H at 1.84 Å; nearest metal In at 3.29 Å", "from_the_defect_Å": 1.84, "in_the_perfect_film": "O at 2.02, 2.08, 2.12, 2.15 and 2.27 Å; nearest metal In at 3.29 Å", "moved_from_there_Å": 0.12, "initial-state_shift_in_r²SCAN_eV": 0.27, "of_which_the_change_from_the_perfect_film_eV": 0.16, "shift_with_the_hole_eV": {"r²SCAN": 0.09, "LAK": 0.06, "HSE06": 0.1}}], "other_atoms_within_4_Å": {"columns": "the atom (and its neighbours), its distance from the defect in Å, its initial-state shift in r²SCAN, and the change in that from the perfect film, in eV", "rows": ["In 2 (5 O and 1 H, was 6 O) 1.92 0.44 0.05", "In 35 (5 O and 1 H, was 6 O) 1.93 0.31 0.37", "O 143 (In4) 2.56 -0.12 -0.04", "O 148 (In4) 2.61 0.07 -0.06", "O 139 (In4) 2.65 0.31 -0.15", "O 135 (In3Ga) 2.66 0.55 0.22", "O 85 (In3) 2.75 -0.32 0.10", "O 96 (In4) 2.80 0.42 0.13", "O 136 (In3Ga) 2.90 0.16 -0.07", "O 99 (In4) 2.94 -0.18 0.08", "O 122 (In4) 2.94 0.03 0.01", "O 79 (In3Ga) 3.03 0.40 -0.04", "O 111 (In3) 3.11 -0.22 -0.12", "In 44 (6 O) 3.23 0.28 0.06", "O 153 (In4) 3.35 -0.12 -0.01", "In 23 (5 O) 3.38 0.25 -0.01", "In 29 (6 O, was 5 O) 3.39 0.24 0.01", "In 18 (5 O) 3.53 0.37 -0.02", "In 34 (5 O, was 6 O) 3.60 0.10 0.02", "In 49 (6 O) 3.73 0.33 -0.05", "In 20 (5 O) 3.80 -0.30 0.04", "Ga 70 (6 O) 3.88 0.28 0.01", "O 126 (In3Ga) 3.88 0.50 0.03"]}, "initial-state_shifts_in_r²SCAN_of_the_cell's_107_O": {"mean_change_from_the_perfect_film_of_the_14_within_4_Å_eV": -0.02, "greatest_eV": {"here": 0.96, "at_the_same_sites_in_the_perfect_film": 0.96}, "number_over_+0.8_eV": {"here": 1, "at_the_same_sites_in_the_perfect_film": 1}}, "mean_seconds_for_one_hole_on_16_vCPUs,_with_the_last_two_starting_from_r²SCAN's_orbitals": {"the start in PBEsol": 244, "r²SCAN": 394, "LAK": 575, "HSE06": 2251}, "run_times": ["r²SCAN ground state, with core levels and field gradients, in VASP, 2 runs (180 to 181 atoms): 562 to 639 s each on 16 vCPUs (AMD EPYC).", "single points with a core hole in r²SCAN, then LAK, then HSE06, in VASP, 3 runs (181 atoms): 2,101 to 4,313 s each on 16 vCPUs (AMD EPYC, Intel Xeon).", "LAK ground state, with core levels and field gradients, in VASP (181 atoms): 877 s on 16 vCPUs (Intel Xeon).", "HSE06 ground state, with core levels and field gradients, in VASP (181 atoms): 3,405 s on 16 vCPUs (AMD EPYC)."]}